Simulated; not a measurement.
{"formula": "LiMn2(PO4)2·2H2O", "space_group": "P1", "property": "orbital make-up of the electronic states", "method": {"name": "r²SCAN+U (U = 1.7 eV on Mn), with Löwdin's projections of the states", "program": "our DFT code", "known_error": "In our tests on eleven compounds of Cr to Ni, VASP's U, which acts on other orbitals than our DFT code's, gave the d states 1 to 9 points more of the valence edge, in one made the lowest empty state another band's, and moved the d states' centre up by up to 0.4 eV and the anion's p down by up to 0.6 in the five where those were compared, while another choice of orbitals often changes a share by 10 to 60% of itself."}, "notes": ["Our DFT code projects the states on free atoms' orbitals, made orthogonal by Löwdin's method, and our own script averages over energy, so counts and shares are approximate.", "A shell's centre is the mean energy of the middle 80% of its filled states, over all its element's atoms, and its marks are the means around their 10% and 90% points. Its count includes its share of the bonds, so a formally empty shell has one too.", "What a shell has below the lowest energy that is counted, as in the 2s bands of N, O and F, is left out, so its count can be short.", "Energies are from the valence-band top, and states are counted down to −12 eV. A shell may have gaps between its marks, so its centre is a mean and needn't be a level. Weight in a distant band can pull a mark far out, and the centre too.", "The U lowers the filled states of the shell that it acts on and raises the empty ones, so these figures depend on its size.", "The shares of the highest filled and the lowest empty state are means over any states that are degenerate with them. Those within 0.3 eV can differ, since a flatter band nearby can outweigh that state.", "The rest of the states lies in shells that aren't named, such as most elements' outer s, or in no orbital, as between the atoms. Most metals' empty p shells aren't projected on, so their neighbours' counts and shares take in part of that weight.", "The remaining notes are on the crystal's structure and ground state.", "In our tests on oxides of divalent Mn or Ni, the gap in r²SCAN with a U was mostly too narrow, by up to 1.8 eV.", "r²SCAN+U can choose the wrong magnetic order, or give one to a crystal that really has none."], "caution": "The crystal's structure or ground state is in some doubt; see the notes after the results.", "structure": {"cell": {"a": 5.01, "b": 5.445, "c": 7.58, "alpha": 104.21, "beta": 104.46, "gamma": 98.65}, "sites": [["Li", "1a", 0.0006, 0.0072, 0.0023], ["Mn", "1a", 0.4184, 0.6218, 0.0834], ["Mn", "1a", 0.8947, 0.1088, 0.5772], ["H", "1a", 0.0165, 0.6363, 0.7595], ["H", "1a", 0.7956, 0.5593, 0.3802], ["H", "1a", 0.8312, 0.471, 0.8581], ["H", "1a", 0.9795, 0.7462, 0.2975], ["P", "1a", 0.3236, 0.1899, 0.3357], ["P", "1a", 0.4806, 0.0534, 0.8261], ["O", "1a", 0.012, 0.4992, 0.8216], ["O", "1a", 0.1486, 0.9767, 0.7633], ["O", "1a", 0.1977, 0.2545, 0.5023], ["O", "1a", 0.215, 0.8986, 0.221], ["O", "1a", 0.2316, 0.3402, 0.1942], ["O", "1a", 0.5815, 0.3475, 0.9157], ["O", "1a", 0.5887, 0.9652, 0.6518], ["O", "1a", 0.5951, 0.9089, 0.9674], ["O", "1a", 0.6515, 0.2626, 0.4168], ["O", "1a", 0.81, 0.7207, 0.3429]], "relaxed_in": "r²SCAN+U (U = 1.7 eV on Mn)", "starting_structure": "a calculated one from the Materials Project"}, "values": {"filled_shells": {"Mn 3d": {"electrons_per_atom": 5.0, "centre_eV": -3.22, "lower_mark_eV": -6.3, "upper_mark_eV": -0.7}, "H 1s": {"electrons_per_atom": 0.4, "centre_eV": -8.7, "lower_mark_eV": -9.7, "upper_mark_eV": -5.6}, "P 3p": {"electrons_per_atom": 1.0, "centre_eV": -6.38, "lower_mark_eV": -7.5, "upper_mark_eV": -3.7}, "O 2p": {"electrons_per_atom": 5.1, "centre_eV": -4.45, "lower_mark_eV": -8.2, "upper_mark_eV": -1.9}}, "shares_within_0.3_eV_of_the_valence_band_top_percent": {"Mn 3d": 59, "O 2p": 35, "P 3p": 1, "the rest": 5}, "shares_within_0.3_eV_of_the_conduction_band_bottom_percent": {"Mn 3d": 55, "O 2p": 35, "P 3p": 1, "the rest": 8}, "shares_of_the_highest_filled_state_percent": {"Mn 3d": 58, "O 2p": 36, "P 3p": 1, "the rest": 5}, "shares_of_the_lowest_empty_state_percent": {"Mn 3d": 55, "O 2p": 34, "P 3p": 2, "the rest": 9}}, "ground_state": {"method": "r²SCAN+U", "program": "our DFT code", "energy_above_hull_meV_per_atom": 19, "magnetic_order": "antiferromagnetic"}, "notes_on_the_results": {"notes": ["The remaining notes are on the crystal's structure and ground state.", "The electrons with a U may settle in several states, and this is the lowest that a search found in this cell."]}, "run_times": {"this_property": ["Our DFT code, r²SCAN+U single point with density of states (38 atoms, 72 k-points, 576-point k-mesh for the density of states, spin-polarised): 14 min on 16 vCPUs (Intel Xeon)."]}}